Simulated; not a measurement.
{"property": "hyperfine couplings of a paramagnetic defect, as ESR and ENDOR would see them", "host": "monoclinic ZrO₂", "formula": "ZrO2", "defect": "C on a site of O next to Si on a site of Zr", "symbol": "C_O–Si_Zr", "charge": 3, "spin_S": "1/2", "lies_on": "site 2 of O's 2 kinds (3 Zr at a mean 2.09 Å in the crystal)", "method": "Every coupling is calculated by DFT, and not measured, in the plane-wave PAW program VASP 6.6.1 (a patched build), with the tensors as in Szász, Hornos, Marsman and Gali (Phys. Rev. B 88, 075202). Each is under its method's name: the screened hybrid HSE06; DD-PBE0, an unscreened hybrid with a share of 1/ε∞ = 0.206 of exact exchange (with ε∞ from r²SCAN in our DFT code); the meta-GGA r²SCAN; or the GGA PBEsol. With less exact exchange a trapped carrier tends to spread further. The cell has 144 sites, on r²SCAN's lattice from our DFT code, with the Γ point alone, a cutoff of 400 eV and the PAW files C, O, Si_GW and Zr_sv_GW. The starting structure and the spin came from an earlier search over sites, shapes and spins, in r²SCAN and HSE06 in our DFT code. HSE06 relaxed it at that spin, aiming at forces under 0.05 eV/Å. Each method was then made self-consistent at that one structure and spin, from HSE06's orbitals. The contact term includes VASP's perturbative term for the core's polarisation at C and O, which VASP finds with a GGA's potential in every method. It leaves out the frozen core's polarisation at Si and Zr. The calculation is scalar-relativistic, with no spin–orbit coupling, and so has no g shift and no orbital term. It has no vibrations either. Nuclear spins, moments and abundances are from EasySpin's table, after Stone (IAEA INDC(NDS)-0658 and 0650).", "lab_check": "For nuclei other than transition-metal guests' own, the method passed its check against 73 measured couplings of 45 centres: HSE06's median error in a coupling's size was 7%, with 65 within 30%. DD-PBE0's was 7%, r²SCAN's 10% and PBEsol's 19%. HSE06's median error in 16 measured quadrupole couplings' sizes was 8%, and 58 of 71 centres had the point group of their source's model. Signs weren't checked, and many of the measured values were read from abstracts or from others' tables. Another 8 measured centres have no finished calculation.", "known_error": "In tests in HSE06 on a few centres, the largest coupling of the atom with the most spin changed by up to 7% in a cell twice as large (5 centres, in SiC, AlN, Si₃N₄ and HfO₂), by up to 3% with a higher cutoff and finer grids (9 centres), and by under 1% when relaxed further (10). In the first two of those tests, weaker couplings changed by up to 11% and 6%. All of those were at the Γ point. For five more centres in smaller cells of InGaZnO₄, In₂O₃ and ZnO, three of them at a mean-value point, the higher cutoff and finer grids changed none by over 4%. In narrower gaps the spin reaches further, and the errors are larger: for Se⁺ in Si, in PBEsol, 512 sites on a mesh changed the nearest Si's coupling by about 20%, and a weaker one by over a factor of two. Each PAW file was tested on a few small radicals or free ions, against all-electron X2C in PySCF in the same functional, with the coupling's operator by our own code. Each isotope below has VASP's error in a for the worst test with s-like spin, and for the worst with pure p or d spin, whose a comes from polarisation alone, where there was such a test. Those errors are percentages of the all-electron HSE06 value, and a positive one lies on the side away from zero. With p or d spin, much of r²SCAN's and PBEsol's difference from HSE06 in a is this error in the core's treatment, so b and the atoms' spins compare the functionals more fairly. The field gradients weren't tested in that way. Quadrupole couplings of B, Zn, Ga, Ge and In may be somewhat off. Searching 61 defects again, with three times the random moves, found a lower state at 7 of their 183 stable charges (4%).", "definitions": "Couplings are for H = S·A·I, with the state's whole spin S, and include the sign of the isotope's magnetic moment. The isotropic part a is the contact term. The axial part b is half of the dipolar principal value of largest size, so an axial tensor has a + 2b along its axis and a − b across it. At g = 2, 28.0 MHz splits a line by 1 mT. Vzz is the electric field gradient's principal value of largest size, and η is |Vxx − Vyy|/|Vzz|. In the methods other than HSE06, b and Vzz are from the principal values whose axes lie nearest to HSE06's. An atom's spin is the net spin, in electrons, of all the space that is nearer to it than to any other atom, so a vacancy's is shared among its neighbours. The parts by angular momentum are those within its PAW sphere, which misses much of a diffuse orbital and can take in some of a neighbour's. Places are in Å from the defect's middle. They and the axes are in the Cartesian frame of the primitive cell below. A small v is a vacancy.", "notes": ["A small a of Zr is rough, and wasn't used in finding the point group. The couplings were calculated with VASP's fine grid doubled. "], "structure_in_HSE06": {"in_words": "One Si lies 0.79 Å from a 7-fold site of Zr, with 4 O at 1.71 to 1.84 Å and 1 C at 1.85 Å. One C lies between the sites, with 2 O at 1.33 to 1.37 Å, 1 Si at 1.85 Å and 1 Zr at 2.73 Å. A 3-fold site of O is empty, 2.69 Å from the Si and 1.81 Å from the C. Those two atoms are 1.85 Å apart.", "atoms_as_element_x_y_z_spin": ["Si -1.39 -0.09 -0.27 0.02", "C 0.28 -0.76 0.14 0.55", "O 0.75 -1.62 -0.76 0.13", "O 0.37 -1.16 1.46 0.08", "O -1.45 1.14 -1.46 0.00", "O -2.24 -1.24 0.73 0.02", "O -1.72 1.17 0.96 0.00", "O -1.73 -1.22 -1.68 0.00", "O 3.16 1.31 0.95 0.02", "Zr 2.41 2.52 -0.69 0.01", "Zr 1.94 0.12 2.12 0.08", "O 1.46 1.57 -2.31 0.01", "O 0.64 1.57 2.66 0.01", "O 0.57 3.38 -0.81 0.00", "O 3.02 -1.39 0.83 0.01", "O -4.09 0.89 0.15 0.00", "Zr -2.97 2.43 -0.59 0.00"]}, "spin_on_all_atoms_by_element": {"HSE06": {"C": 0.55, "O": 0.29, "Si": 0.02, "Zr": 0.13}, "DD-PBE0": {"C": 0.54, "O": 0.3, "Si": 0.02, "Zr": 0.14}, "r²SCAN": {"C": 0.54, "O": 0.29, "Si": 0.02, "Zr": 0.14}, "PBEsol": {"C": 0.48, "O": 0.33, "Si": 0.02, "Zr": 0.17}}, "isotopes": {"¹³C": {"I": "1/2", "γ/2π_MHz/T": 10.708, "natural_abundance_percent": 1.07, "tests_on_radicals": {"with s-like spin": {"all_electron_a_in_HSE06_MHz": 288, "VASP's_error_percent": {"HSE06": 1, "r²SCAN": 9, "PBEsol": 5}}, "with pure p spin": {"all_electron_a_in_HSE06_MHz": 83.2, "VASP's_error_percent": {"HSE06": 5, "r²SCAN": 40, "PBEsol": 19}}, "VASP's_error_in_b_in_HSE06_percent": 3}}, "²⁹Si": {"I": "1/2", "γ/2π_MHz/T": -8.465, "natural_abundance_percent": 4.6832, "tests_on_radicals": {"with s-like spin": {"all_electron_a_in_HSE06_MHz": -416, "VASP's_error_percent": {"HSE06": 1, "r²SCAN": -5, "PBEsol": 2}}, "with pure p spin": {"all_electron_a_in_HSE06_MHz": -145, "VASP's_error_percent": {"HSE06": 3, "r²SCAN": -15, "PBEsol": 8}}, "VASP's_error_in_b_in_HSE06_percent": -1}}, "¹⁷O": {"I": "5/2", "γ/2π_MHz/T": -5.774, "Q_barn": -0.0256, "natural_abundance_percent": 0.038, "tests_on_radicals": {"with s-like spin": {"all_electron_a_in_HSE06_MHz": -275, "VASP's_error_percent": {"HSE06": 3, "r²SCAN": 15, "PBEsol": 6}}, "with pure p spin": {"all_electron_a_in_HSE06_MHz": -58.8, "VASP's_error_percent": {"HSE06": 5, "r²SCAN": 69, "PBEsol": 19}}, "VASP's_error_in_b_in_HSE06_percent": 2}}, "⁹¹Zr": {"I": "5/2", "γ/2π_MHz/T": -3.975, "Q_barn": -0.176, "natural_abundance_percent": 11.22, "tests_on_radicals": {"with pure d spin": {"all_electron_a_in_HSE06_MHz": 241, "VASP's_error_percent": {"HSE06": 16, "r²SCAN": 58}}, "with s-like spin": {"all_electron_a_in_HSE06_MHz": -255, "VASP's_error_percent": {"HSE06": -12, "r²SCAN": -9, "PBEsol": -10}}, "VASP's_error_in_b_in_HSE06_percent": 0}}}, "about_the_shells": "No symmetry was imposed on the runs. The approximate point group has those of the crystal's operations that keep the nearby atoms within 0.07 Å (0.2 Å in a flexible network, if its bonds match), and the main spins and their couplings within 15%, in HSE06 or on a mesh if one was run. Spins and tensors are averaged over it, since the supercell and its k-point often have less symmetry than the defect. Where they split like nuclei by more than that, the group found is too low. A shell is the nuclei of one element that lie about as far from the defect's middle and whose principal values match within about 5% of the largest, by symmetry or by chance. Its values are their mean, and its place, neighbours and axis are those of one of them. Only the defect's own atoms, those with the most spin and the most strongly coupled are given, and none that lies nearly as close to the defect's image in the next cell. The values are for one frozen structure, whose spin can be gathered on fewer atoms than ESR finds. A real centre that hops or tunnels between like distortions shows their average, and one on another of the host's sites may differ.", "approximate_point_group": "C1", "shells": [{"nucleus": "¹³C", "count": 1, "role": "the defect's own and the one with the most spin in HSE06", "place_Å": "0.28 -0.76 0.14", "neighbours": "2 O at 1.33 to 1.37 Å, 1 Si at 1.85 Å and 1 Zr at 2.73 Å", "spin_on_each_atom": {"HSE06": 0.548, "DD-PBE0": 0.539, "r²SCAN": 0.543, "PBEsol": 0.478}, "spin_in_its_sphere_in_HSE06": {"s": 0.024, "p": 0.266}, "isotropic_a_MHz": {"HSE06": 109, "DD-PBE0": 104, "r²SCAN": 149, "PBEsol": 74.9}, "core's_part_of_a_in_HSE06_MHz": -58.6, "axial_b_MHz": {"HSE06": 52.9, "DD-PBE0": 52.1, "r²SCAN": 54.9, "PBEsol": 45.3}, "principal_values_in_HSE06_MHz": [215, 56.4, 55.4], "axis_of_b_in_HSE06": "0.79 0.62 0.02"}, {"nucleus": "²⁹Si", "count": 1, "role": "the defect's own", "place_Å": "-1.39 -0.09 -0.27", "from_the_nearest_atom_with_the_most_spin_Å": 1.85, "neighbours": "4 O at 1.71 to 1.84 Å and 1 C at 1.85 Å", "spin_on_each_atom": {"HSE06": 0.024, "DD-PBE0": 0.024, "r²SCAN": 0.021, "PBEsol": 0.024}, "spin_in_its_sphere_in_HSE06": {"s": 0.006, "p": 0.008, "d": 0.006}, "isotropic_a_MHz": {"HSE06": -55.0, "DD-PBE0": -56.1, "r²SCAN": -50.5, "PBEsol": -58.7}, "axial_b_MHz": {"HSE06": -5.52, "DD-PBE0": -5.46, "r²SCAN": -5.36, "PBEsol": -4.87}, "principal_values_in_HSE06_MHz": [-66.1, -50.8, -48.3], "axis_of_b_in_HSE06": "-0.68 0.71 -0.20"}, {"nucleus": "¹⁷O", "count": 1, "place_Å": "0.75 -1.62 -0.76", "from_the_nearest_atom_with_the_most_spin_Å": 1.33, "neighbours": "1 C at 1.33 Å and 2 Zr at 2.13 to 2.35 Å", "spin_on_each_atom": {"HSE06": 0.125, "DD-PBE0": 0.126, "r²SCAN": 0.118, "PBEsol": 0.127}, "spin_in_its_sphere_in_HSE06": {"s": 0.003, "p": 0.09}, "isotropic_a_MHz": {"HSE06": -17.5, "DD-PBE0": -16.2, "r²SCAN": -25.7, "PBEsol": -9.11}, "core's_part_of_a_in_HSE06_MHz": 16.5, "axial_b_MHz": {"HSE06": -21.4, "DD-PBE0": -21.3, "r²SCAN": -20.0, "PBEsol": -20.2}, "principal_values_in_HSE06_MHz": [-60.3, 4.46, 3.24], "axis_of_b_in_HSE06": "0.77 0.64 -0.06", "quadrupole_coupling_eQVzz/h_MHz": {"HSE06": -7.32, "DD-PBE0": -7.26, "r²SCAN": -7.22, "PBEsol": -6.71}, "η_in_HSE06": 0.47}, {"nucleus": "¹⁷O", "count": 1, "place_Å": "0.37 -1.16 1.46", "from_the_nearest_atom_with_the_most_spin_Å": 1.37, "neighbours": "1 C at 1.37 Å and 2 Zr at 2.14 to 2.21 Å", "spin_on_each_atom": {"HSE06": 0.078, "DD-PBE0": 0.078, "r²SCAN": 0.076, "PBEsol": 0.08}, "spin_in_its_sphere_in_HSE06": {"s": 0.001, "p": 0.046}, "isotropic_a_MHz": {"HSE06": -11.9, "DD-PBE0": -11.3, "r²SCAN": -19.4, "PBEsol": -7.57}, "core's_part_of_a_in_HSE06_MHz": 8.56, "axial_b_MHz": {"HSE06": -13.0, "DD-PBE0": -13.0, "r²SCAN": -12.7, "PBEsol": -12.3}, "principal_values_in_HSE06_MHz": [-38.0, 1.85, 0.47], "axis_of_b_in_HSE06": "0.70 0.67 -0.26", "quadrupole_coupling_eQVzz/h_MHz": {"HSE06": -7.46, "DD-PBE0": -7.42, "r²SCAN": -7.35, "PBEsol": -6.93}, "η_in_HSE06": 0.75}, {"nucleus": "⁹¹Zr", "count": 1, "place_Å": "-1.07 -2.49 2.49", "from_the_nearest_atom_with_the_most_spin_Å": 3.21, "neighbours": "7 O at 2.05 to 2.46 Å", "spin_on_each_atom": {"HSE06": 0.015, "DD-PBE0": 0.015, "r²SCAN": 0.016, "PBEsol": 0.017}, "spin_in_its_sphere_in_HSE06": {"s": 0.005, "p": 0.001, "d": 0.01}, "isotropic_a_MHz": {"HSE06": -25.6, "DD-PBE0": -26.2, "r²SCAN": -24.0, "PBEsol": -28.5}, "axial_b_MHz": {"HSE06": -2.79, "DD-PBE0": -2.82, "r²SCAN": -2.65, "PBEsol": -3.06}, "principal_values_in_HSE06_MHz": [-31.2, -22.9, -22.7], "axis_of_b_in_HSE06": "0.65 0.58 -0.50", "quadrupole_coupling_eQVzz/h_MHz": {"HSE06": -37.5, "DD-PBE0": -37.5, "r²SCAN": -36.5, "PBEsol": -37.4}, "η_in_HSE06": 0.4}, {"nucleus": "⁹¹Zr", "count": 1, "place_Å": "1.94 0.12 2.12", "from_the_nearest_atom_with_the_most_spin_Å": 2.73, "neighbours": "6 O at 2.02 to 2.26 Å and 1 C at 2.73 Å", "spin_on_each_atom": {"HSE06": 0.081, "DD-PBE0": 0.083, "r²SCAN": 0.083, "PBEsol": 0.097}, "spin_in_its_sphere_in_HSE06": {"s": 0.003, "p": 0.002, "d": 0.045, "f": 0.001}, "isotropic_a_MHz": {"HSE06": 14.9, "DD-PBE0": 16.5, "PBEsol": 12.6}, "axial_b_MHz": {"HSE06": -5.47, "DD-PBE0": -5.53, "r²SCAN": -5.33, "PBEsol": -5.95}, "principal_values_in_HSE06_MHz": [22.2, 18.5, 3.98], "axis_of_b_in_HSE06": "0.01 -0.54 0.84", "quadrupole_coupling_eQVzz/h_MHz": {"HSE06": 53.7, "DD-PBE0": 53.5, "r²SCAN": 53.4, "PBEsol": 51.8}, "η_in_HSE06": 0.4}, {"nucleus": "¹⁷O", "count": 1, "place_Å": "-2.24 -1.24 0.73", "from_the_nearest_atom_with_the_most_spin_Å": 2.63, "neighbours": "1 Si at 1.74 Å and 3 Zr at 2.21 to 2.46 Å", "spin_on_each_atom": {"HSE06": 0.017, "DD-PBE0": 0.017, "r²SCAN": 0.018, "PBEsol": 0.018}, "spin_in_its_sphere_in_HSE06": {"s": 0.001, "p": 0.012}, "isotropic_a_MHz": {"HSE06": -8.52, "DD-PBE0": -8.28, "r²SCAN": -9.34, "PBEsol": -7.03}, "core's_part_of_a_in_HSE06_MHz": 2.03, "axial_b_MHz": {"HSE06": -2.84, "DD-PBE0": -2.84, "r²SCAN": -3.06, "PBEsol": -2.8}, "principal_values_in_HSE06_MHz": [-14.2, -5.72, -5.63], "axis_of_b_in_HSE06": "0.93 0.18 -0.31", "quadrupole_coupling_eQVzz/h_MHz": {"HSE06": -2.65, "DD-PBE0": -2.63, "r²SCAN": -2.57, "PBEsol": -2.4}, "η_in_HSE06": 0.02}, {"nucleus": "⁹¹Zr", "count": 1, "place_Å": "-0.19 -2.41 -2.76", "from_the_nearest_atom_with_the_most_spin_Å": 3.37, "neighbours": "7 O at 2.03 to 2.35 Å", "spin_on_each_atom": {"HSE06": 0.01, "DD-PBE0": 0.01, "r²SCAN": 0.011, "PBEsol": 0.013}, "spin_in_its_sphere_in_HSE06": {"s": 0.002, "d": 0.006}, "isotropic_a_MHz": {"HSE06": -5.68, "DD-PBE0": -6.29, "r²SCAN": -4.82, "PBEsol": -6.18}, "axial_b_MHz": {"HSE06": -1.05, "DD-PBE0": -1.07, "r²SCAN": -1.02, "PBEsol": -1.21}, "principal_values_in_HSE06_MHz": [-7.79, -4.74, -4.52], "axis_of_b_in_HSE06": "0.40 0.19 0.90", "quadrupole_coupling_eQVzz/h_MHz": {"HSE06": -35.7, "DD-PBE0": -35.7, "r²SCAN": -34.9, "PBEsol": -35.5}, "η_in_HSE06": 0.62}], "agreement_between_methods": {"about": "Each is against HSE06. The overlap is 1 − Σ|s − s′|/Σ(|s| + |s′|) over all atoms, and is 1 where their spins are the same. The counts and the mean are over the shells above that have a principal value of 5 MHz or more in HSE06, and the mean is of the changes' sizes, in the principal value whose axis lies nearest to that of HSE06's largest. DD-PBE0 has nearly HSE06's share of exact exchange in this host, so their agreement is little test.", "DD-PBE0": {"overlap_of_the_atoms'_spins": 0.99, "shells_with_the_same_sign_of_a": "8 of 8", "same_strongest_shell": true, "mean_change_in_the_largest_principal_value_percent": 4}, "r²SCAN": {"overlap_of_the_atoms'_spins": 0.98, "shells_with_the_same_sign_of_a": "8 of 8", "same_strongest_shell": true, "mean_change_in_the_largest_principal_value_percent": 11}, "PBEsol": {"overlap_of_the_atoms'_spins": 0.93, "shells_with_the_same_sign_of_a": "8 of 8", "same_strongest_shell": true, "mean_change_in_the_largest_principal_value_percent": 12}}, "host_crystal": {"space_group": "P2_1/c", "primitive_cell_Å": ["5.1534 0.0000 -0.0098", "0.0000 5.2249 0.0000", "-0.8617 0.0000 5.2606"], "supercell_matrix": [[-1, -2, -1], [1, -2, 1], [-2, 1, 1]], "nearest_image_Å": 12.5}, "run_times": ["a rough start in PBEsol or PBEsol+U, an HSE06 relaxation, and the couplings in HSE06 and then in the three other methods, in VASP (144 atoms): 11,707 s on 16 vCPUs (Intel Xeon)."]}